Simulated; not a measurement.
{"formula": "Zn2(O2)F4", "space_group": "C2/m", "property": "relaxed structure and formation energy", "method": {"name": "r²SCAN+rVV10", "program": "dft", "known_error": "On layered crystals in our tests, it missed measured formation enthalpies by 0.08 eV per atom and volumes by 1.9% on average; but in 131 F-rich crystals, r²SCAN+rVV10, mostly without a U, made every volume smaller than the measured one, by 6% on average. Its competing phases and elements may have used any of our builds. Put on one zero, their energies agreed within 0.13 meV per atom in nine of ten, but about one magnetic run in fifty ended in another state."}, "notes": ["DFT took every step of the relaxation. No distortion of lower symmetry was looked for, except any that an order of spins or orbitals brings, so the crystal may be unstable against one.", "The hull is built from a list of measured and predicted phases of these elements, in the same method. Most of those were relaxed by a learned potential and then loosely by DFT, which in a few left the potential's cell as it was.", "A label such as F1 counts that element's sites, in the structure's order.", "The formation energy is relative to hcp Zn, O₂ molecules and F₂ molecules.", "Its gap is called direct or indirect in the zone of the magnetic cell, which is twice as large as the crystal's primitive cell and folds its bands.", "Where the moments lie on non-metals, the gap in r²SCAN+rVV10 can be far narrower than a hybrid functional's.", "r²SCAN+rVV10 can choose the wrong magnetic order, or give one to a crystal that really has none."], "caution": "Some of these results are doubtful; see the notes after them.", "values": {"formation_energy_eV_per_atom": -1.905, "energy_above_hull_meV_per_atom": 76, "cohesive_energy_eV_per_atom": 3.48, "band_gap_eV": 2.76, "gap_is_direct": false, "least_direct_gap_eV": 2.93, "density_g_per_cm3": 3.89, "volume_Å3_per_atom": 12.74, "magnetic_order": "antiferromagnetic", "kind_of_order_is_decided_in_this_method": true, "net_moment_μB_per_formula_unit": 0.0, "dimensions_of_bonding": 2, "is_polar": false, "nearest_neighbours_Å": {"O–O": 1.2, "Zn–F": 2.04}, "neighbours": {"Zn": "6 F at 2.04 Å [ZnF₆ octahedron, angles 81 to 99°]", "O": "1 O at 1.20 Å", "F1": "3 Zn at 2.04 Å", "F2": "3 Zn at 2.04 Å"}, "shortest_distances_of_other_pairs_Å": {"Zn–Zn": 3.11}, "lowest_mixture_of_other_formulas": [{"formula": "ZnF2", "space_group": "P4_2/mnm", "share_of_atoms": 0.75, "formation_energy_eV_per_atom": -2.619, "structure_is_from": "the Materials Project"}, {"formula": "O2", "space_group": "C2/m", "share_of_atoms": 0.25, "formation_energy_eV_per_atom": -0.068, "structure_is_from": "the Materials Project"}], "energy_above_that_mixture_meV_per_atom": 76}, "structure": {"cell": {"a": 5.39, "b": 3.105, "c": 12.178, "beta": 90.57}, "sites": [["Zn", "4i", 0.0047, 0, 0.1735], ["O", "4i", 0.0201, 0, 0.4517], ["F", "4i", 0.3268, 0, 0.747], ["F", "4i", 0.3361, 0, 0.0942]], "relaxed_in": "r²SCAN+rVV10", "before_relaxation": {"source": "a calculated one from the Alexandria database", "space_group": "C2/m", "cell": {"a": 5.54, "b": 3.193, "c": 13.267, "beta": 93.39}, "sites": [["Zn", "4i", 0.0274, 0, 0.1773], ["O", "4i", 0.0348, 0, 0.4568], ["F", "4i", 0.2957, 0, 0.7494], ["F", "4i", 0.3503, 0, 0.1039]]}}, "notes_on_the_results": {"notes": ["Through its 6 F, Zn shares edges with 6 Zn. That count leaves out O.", "The strongest bonds, judged by their lengths, form layers and separate O₂ groups, and the shortest contact between those is F–F at 2.91 Å. That joins two of one kind of part, and not parts of different kinds.", "Another structure of this formula, one from Alexandria in space group C2/m too but with its atoms arranged differently, lies 16 meV per atom above the crystal.", "In its magnetic order, a distortion strains the crystal by up to 0.2% and shifts atoms by up to 0.07 Å, which is averaged out in the structure that is given."]}, "run_times": {"relaxation_and_ground_state": ["The learned potential PET-MAD, first guess at the structure, which DFT may not use (8 atoms): 12 s on 4 vCPUs (Intel Xeon).", "r²SCAN+rVV10 single point, 26 runs: from 3 s (8 atoms, 60 k-points, light settings) to 7 s (8 atoms, 192 k-points, spin-polarised, light settings) on 4 vCPUs (AMD EPYC), summing to 1.9 min.", "r²SCAN+rVV10 single point, 11 runs (spin-polarised, light settings): from 3 s (16 atoms, 40 k-points) to 6 s (16 atoms, 96 k-points) on 16 vCPUs, summing to 47 s.", "r²SCAN+rVV10 relaxation, 12 runs (spin-polarised): from 3 s (8 atoms, 96 k-points, 2 steps) to 17 s (16 atoms, 192 k-points, 7 steps) on 16 vCPUs (AMD EPYC), summing to 1.8 min.", "r²SCAN+rVV10 single point with band energies, 2 runs (16 atoms, 192 k-points, spin-polarised): 8 s (bands at 28 k-points) and 17 s (bands at 134 k-points) on 16 vCPUs (AMD EPYC).", "Together these used 57 vCPU-minutes."]}}